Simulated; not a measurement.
{"formula": "Mg4Pt2InGe", "space_group": "P-6m2", "property": "electric field gradients and quadrupole couplings", "method": {"name": "r²SCAN", "program": "dft", "known_error": "These runs use's own PAW data, which differ from the ground state's."}, "notes": ["The gradients are for atoms at rest. Vzz is the tensor's principal value of largest size. A coupling is the size of eQVzz/h, for the isotope's tabulated quadrupole moment Q (Stone, IAEA, INDC(NDS)-0833, 2021). A site's number counts its element's sites in the structure's order.", "Spin–orbit coupling is left out, which can move the gradients at and beside Pt and In. In our tests it moved some heavy elements' by next to nothing, and Bi's in Bi₂Se₃ by over half."], "caution": "Some of these results are doubtful; see the notes after them.", "values": {"sites": {"Mg1": {"Vzz_1e21_V_per_m2": -1.01, "asymmetry": 0.0, "isotope": "25Mg", "quadrupole_coupling_size_MHz": 4.84, "highest_NQR_line_MHz": 1.45}, "Mg2": {"Vzz_1e21_V_per_m2": -0.49, "asymmetry": 0.0, "isotope": "25Mg", "quadrupole_coupling_size_MHz": 2.33, "highest_NQR_line_MHz": 0.7}, "Pt1": {"Vzz_1e21_V_per_m2": -4.12, "asymmetry": 0.0, "Vzz_axis": "along c (towards a neighbouring Mg)"}, "Pt2": {"Vzz_1e21_V_per_m2": 1.72, "asymmetry": 0.0, "Vzz_axis": "along c (towards a neighbouring Mg)"}, "In": {"Vzz_1e21_V_per_m2": 29.1, "asymmetry": 0.0, "isotope": "115In", "quadrupole_coupling_size_MHz": 542, "highest_NQR_line_MHz": 90.4}, "Ge": {"Vzz_1e21_V_per_m2": 11.0, "asymmetry": 0.0, "isotope": "73Ge", "quadrupole_coupling_size_MHz": 52.3, "highest_NQR_line_MHz": 8.72}}}, "structure": {"cell": {"a": 4.503, "c": 8.505}, "sites": [["Mg", "2g", 0, 0, 0.3298], ["Mg", "2h", "1/3", "2/3", 0.1697], ["Pt", "1a", 0, 0, 0], ["Pt", "1d", "1/3", "2/3", 0.5], ["In", "1e", "2/3", "1/3", 0], ["Ge", "1f", "2/3", "1/3", 0.5]], "relaxed_in": "r²SCAN", "starting_structure": "a calculated one from the Open Quantum Materials Database"}, "ground_state": {"method": "r²SCAN", "program": "dft", "energy_above_hull_meV_per_atom": 31, "magnetic_order": "none"}, "notes_on_the_results": {"notes": ["At Pt1, a coarser mesh of k-points changes the gradient by 10%.", "At Pt2, a coarser mesh of k-points changes the gradient by 7%.", "By Löwdin's projections in the DFT code, Pt1's d orbitals hold 9.28 electrons, and dxy + dx²−y² − (dxz + dyz)/2 − dz² is −0.05, with z along the axis of Vzz; Pt2's d orbitals hold 9.24 electrons, and dxy + dx²−y² − (dxz + dyz)/2 − dz² is −0.07, with z along the axis of Vzz. These counts move charge from anions to cations, so they compare only between sites with like neighbours, and to about 0.03 electron. A positive imbalance makes Vzz more positive, but uneven p orbitals, which aren't counted, often outweigh it.", "The gradient at Pt1 and Pt2 is what is left of large parts that cancel.", "At Mg1, Mg2, In and Ge, a coarser mesh of k-points may change the gradient by up to a quarter, or by 0.04 × 10²¹ V/m² where it is small.", "We haven't compared a gradient at Pt1 and Pt2 with measurement, so the known error doesn't cover it."]}, "run_times": {"this_property": ["r²SCAN single point with electric field gradients (8 atoms, 3,240 k-points): 1.8 min on 4 vCPUs (Intel Xeon).", "r²SCAN single point with electric field gradients on a coarser k-mesh as a check (8 atoms, 1,568 k-points): 31 s on 4 vCPUs (Intel Xeon).", "r²SCAN single point (8 atoms, 726 k-points): 25 s on 4 vCPUs (AMD EPYC).", "Together these used 11 vCPU-minutes."]}}